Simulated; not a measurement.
{"formula": "LaTa7O19", "space_group": "P-6c2", "property": "band gap under pressure", "method": {"name": "r²SCAN, from cells of slightly less and more volume with the shape and atoms relaxed, at 0 K", "program": "dft", "known_error": "In our tests of r²SCAN on nine mostly stiff crystals without moments, the gap's dE/d ln V was on average 1.0 eV from the measured one and its dE/dP 7 meV per GPa, though a soft crystal's error per GPa can be many times that."}, "notes": ["The slopes leave out spin–orbit coupling, which can change them.", "The remaining notes are on the crystal's structure and ground state.", "In a wide-gap oxide of Ti, V, Nb, Ta, Mo or W, the gap in r²SCAN is typically 0 to 15% below the measured edge of absorption, by our tests.", "With spin–orbit coupling a gap in r²SCAN is usually too narrow, so it needn't be nearer the real one than the gap without."], "caution": "Some of these results are doubtful; see the notes after them.", "values": {"gap_slope_with_pressure_meV_per_GPa": null, "gap_slope_with_log_volume_eV": null, "least_direct_gap_slope_with_log_volume_eV": -1.46, "hydrostatic_bulk_modulus_GPa": 201}, "structure": {"cell": {"a": 6.243, "c": 20.03}, "sites": [["La", "2a", 0, 0, 0], ["Ta", "2c", "1/3", "2/3", 0], ["Ta", "12l", 0.0265, 0.3351, 0.1563], ["O", "4g", 0, 0, 0.1327], ["O", "4h", "1/3", "2/3", 0.1681], ["O", "6k", 0.0425, 0.2905, 0.25], ["O", "12l", 0.0977, 0.3888, 0.0575], ["O", "12l", 0.4206, 0.0877, 0.6538]], "relaxed_in": "r²SCAN", "starting_structure": "a calculated one from the Materials Project"}, "ground_state": {"method": "r²SCAN", "program": "dft", "energy_above_hull_meV_per_atom": 0, "band_gap_eV": 3.68, "band_gap_with_spin_orbit_eV": 3.57, "magnetic_order": "none"}, "notes_on_the_results": {"notes": ["With 2% less and more volume (steps of 0.02 in ln V), and the shape and atoms relaxed, the pressure changes by +4.15 and −3.87 GPa, which is a bulk modulus of 201 GPa. Each 1% of volume changes a by 0.35% and c by 0.30%.", "The r²SCAN gap changes by +31 meV when squeezed and by −49 meV when stretched. Those make no single slope, as the bottom of the conduction bands moves to another k-point when squeezed. The squeezed side alone gives a dE/d ln V of −1.54 eV and the stretched side −2.45, and neither counts as a result.", "The least direct gap changes by +25 meV when squeezed and by −33 meV when stretched, so its dE/d ln V is −1.46 eV and its dE/dP is 7.3 meV per GPa.", "The remaining notes are on the crystal's structure and ground state.", "The ground state's band edges weren't searched for again with spin–orbit coupling, so its gap with that may be too wide."]}, "run_times": {"this_property": ["r²SCAN relaxation in a fixed cell, 7 runs (54 atoms, 72 k-points): from 56 s (3 steps) to 3.5 min (6 steps) on 16 vCPUs, summing to 14 min.", "r²SCAN single point with band energies, 3 runs (54 atoms, 32 k-points, bands at 21 k-points): 33 s to 1.7 min each on 16 vCPUs, summing to 3.9 min.", "Together these used 4.9 vCPU-hours."]}}